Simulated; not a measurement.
{"what": "the N 1s, O 1s, Ga 2p and Hf 4f XPS lines at a defect", "defect": "a vacancy of O", "passivant": "NH", "place": "0.6 Å into the amorphous InGaZn₄O₇ from interface 1, amorphous InGaZn₄O₇ under amorphous HfO₂", "stack": "amorphous HfO₂ on amorphous InGaZn₄O₇", "series": ["XPS lines: the passivants of one O vacancy (at O142, a vacancy of O) in a stack of amorphous HfO₂ on amorphous InGaZn₄O₇, by the passivant"], "model": "The clean cell has 263 atoms and is 11.0 × 11.0 Å in the plane. It repeats 14 Å of amorphous InGaZn₄O₇ and 12 Å of amorphous HfO₂, with no vacuum. The periodic stack has 14 Å of amorphous InGaZn₄O₇ and 12 Å of amorphous HfO₂, with two abrupt interfaces and no hydrogen. Both glasses were melted and quenched together, with walls to keep their cations from mixing, on the learned potential NEP89, and then annealed on the learned potential PET-MAD, while a restraint kept the layers from polarising along the normal. This one was chosen from 10 that r²SCAN relaxed, by their energies, gaps, built-in fields and odd coordinations. r²SCAN aged it by keeping whichever of 560 local disturbances lowered it, and relaxed its atoms and its period at a fixed area. It is one model of many possible local structures.", "method": "XPS binding energies by ΔSCF in VASP 6.6.1, with plane waves to 420 eV and PAW potentials, in the screened hybrid HSE06, the meta-GGA r²SCAN and the GGA PBEsol, each self-consistent. A binding energy is the total energy with one core electron taken from one atom, less the ground state's, with the atoms held. The valence electrons relax about the hole. The hole is spherical and has no spin, and the other core electrons are frozen, so there are no multiplets, spin–orbit splittings, satellites or widths. The structures were relaxed beforehand in our DFT code's HSE06. The runs have the one k-point (¼, ¼, ¼). The electron leaves the cell, and the hole's periodic images are removed by this study's own solution of Komsa and Pasquarello's model, with the layers' calculated optical permittivities. That leaves a lone hole at its nearest interface, with the thick layer on each side going on for ever, and with any layer of under 8.5 Å between them as it is. No layer has free carriers. The defect has the lowest form that a search found near its site, from starts that were built by rule or proposed by learned potentials. It's named as it was built, and its bonds show what it became. Only a few of the added and near atoms have a hole. Most near ones were picked for a bond to an added atom or for the largest change of their potential in our DFT code, so they aren't typical. Each charge has the spin that a search for lower electronic states found in our DFT code, and keeps it with the hole. Of the charges that stayed at the defect, those given are up to three that HSE06 has lowest as the Fermi level crosses the upper half of the gap of amorphous InGaZn₄O₇, with the one at its top, and the neutral one of a bare O vacancy. None under −4 was tried, and those over +4 only for some impurities and added protons. The defect's own images are removed by that model too, with static permittivities, and its cell is lined up with the clean stack at the far atoms. The PAW files are Ga_d, H, Hf_sv_GW, In_d, N, O and Zn. VASP's warning from BRMIX comes once, as a charged cell's run starts from neutral atoms' densities, and is harmless there. Where mixing didn't settle, a run went on by direct minimisation, and any error from FEXCP is that first try's.", "known_errors": "Against measurements, this study's HSE06 values (r²SCAN's at metals) were off on average by 0.32 eV (28.4%) in 55 shifts of atoms at interfaces or defects (with the right sign in 50 of the 51 of 0.3 eV or more), 0.33 eV (12.1%) in 16 shifts between layers (with the right sign in 16 of the 16 of 0.3 eV or more) and 0.42 eV (42% of a typical shift of 1 eV) in 38 lines counted from another element's or from a metal's Fermi level. Our marks are 25% with nine right signs in ten for each of the first two groups, and 0.5 eV for the third. By those, the first misses. Without GeO₂'s values, whose miss led us to change Ge's PAW file, the first group was 0.29 eV (26.6%) off, and the first misses. 49 more measured values have no calculated one. A measured peak's assignment to a bonding is itself often inferred, and some were measured on another shell, as Ga's and Ge's 3d. Of the shifts in the first two groups, O's 12 were 0.50 eV (32.1%) off; Ga's 6 were 0.39 eV (55%) off, too small. As a test of the frozen core, HSE06's shifts between gas molecules were set against all-electron ΔSCF in PySCF: N 1s was, on average over 5 shifts, 0.07 eV (2%) off; O 1s was, on average over 15 shifts, 0.02 eV (1%) off; Ga 2p was, on average over 2 shifts, 0.08 eV (5%) too large; Hf 4f was, on average over 3 shifts, 0.29 eV (21%) too large. In r²SCAN, a cell of twice the area moved six shifts in three clean stacks by up to 0.04 eV (4% of a shift of 1 eV), and a 4 × 4 mesh of k-points by up to 0.01. A shift between two layers includes this model's interface dipole. Its error can only be judged from the band offsets, which have the functional's own error too. Over this study's defects the size checks average 0.02, 0.03 and 0.07 eV at charges 0, ±1 and ±2 (about 9, 3 and 6% of the initial-state changes), though far-reaching forms have none. At ±3 and ±4, where few have one, the correction for the defect's images averages 0.4 eV (25%). No higher charge has one, so those are the least sure. ", "notes": ["With the defect in charge +6, the group has come apart, as H265 has left it; O254 has moved onto the site of O142; 44 bonds beyond the defect's own atoms have formed or broken, so the changes include a rearrangement of the stack; the far atoms' levels scatter by up to 0.22 eV about the model of its charge (22% of a shift of 1 eV), so the correction and line-up that all its values share are less sure. ", "No value is given where it wasn't run, as r²SCAN's hole had drawn electrons into an empty level. That is so in HSE06 for N264 in charge +6.", "No value is given where the hole pulls an empty level under the filled ones, and draws electrons into it, which sudden photoemission need not do. That is so in r²SCAN and PBEsol for N264 in charge +6."], "conventions": "A shift is positive where the binding energy is higher, and counts from a layer's mean line in the clean stack: O 1s and Ga 2p from that of the amorphous InGaZn₄O₇ and O 1s and Hf 4f from that of the amorphous HfO₂. A mean line is that of the layer's regular inner atoms, with their mean initial state and the mean screening of up to three of them. A shift's initial-state part is that of the core's Kohn–Sham level in the ground state, and its final-state part is the rest, which comes from how the hole is screened. Where both layers have an element, each atom's shift counts from the layer in which it lies. No shift between the two layers is given, since this model's interface dipole is probably far from a real stack's. Each binding energy is calculated as a difference from the same line in a gas, and put on an absolute scale by the measured N 1s at 405.56 eV in NH₃ (as given in Huang, J. Chem. Theory Comput., 20, 7990, 2024) and O 1s at 539.9 eV in H₂O (as given in Huang, J. Chem. Theory Comput., 20, 7990, 2024). A shift uses no measured value. The valence edge of amorphous InGaZn₄O₇ is its bulk's, at the layer's middle in the clean stack, in each functional's own bands, and a crystal's includes spin–orbit coupling. Its distance from this cell's last filled level is our DFT code's, with r²SCAN's for PBEsol. A measurement from the Fermi level is higher by that level's height over the edge. An IAO charge is an atom's charge in our DFT code's intrinsic atomic orbitals, in HSE06, without the hole. Atoms keep their numbers in the clean stack. A depth counts from the plane that divides two layers, which an interface's own atoms can lie on either side of. Interface 1 is amorphous InGaZn₄O₇ under amorphous HfO₂. Interface 2 is amorphous InGaZn₄O₇ over amorphous HfO₂. Added atoms follow the last. A change is an atom's binding energy with the defect, less its own in the clean stack. Places in Å count from the defect's centre, with z across the layers. In the model of the images the defect is three Gaussian charges of either sign, at that centre and 4 Å above and below it, which add up to its own and are fitted to the far atoms' levels.", "mean_lines_of_the_clean_stack": [{"line": "Ga 2p", "layer": "amorphous InGaZn₄O₇", "inner_atoms": 8, "of_which_a_hole_counts_in_the_mean": 3, "shift_eV": "the zero", "Ga 2p binding energy from the valence edge of amorphous InGaZn₄O₇, less that of gaseous GaCl₃ from the vacuum, eV": {"HSE06": -11.08, "r²SCAN": -10.32, "PBEsol": -10.09}, "standard_deviation_of_their_initial_state_shifts_in_PBEsol_eV": 0.18, "slope_of_the_layer's_initial_state_shifts_along_z_in_PBEsol_eV_per_nm": -0.12, "part of the line that is screening by the other layers, in the continuum model, eV": -0.01}, {"line": "O 1s", "layer": "amorphous InGaZn₄O₇", "inner_atoms": 44, "of_which_a_hole_counts_in_the_mean": 3, "shift_eV": "the zero", "O 1s binding energy from the valence edge of amorphous InGaZn₄O₇, eV": {"HSE06": 527.89, "r²SCAN": 528.72, "PBEsol": 529.04}, "standard_deviation_of_their_initial_state_shifts_in_PBEsol_eV": 0.29, "slope_of_the_layer's_initial_state_shifts_along_z_in_PBEsol_eV_per_nm": -0.12, "part of the line that is screening by the other layers, in the continuum model, eV": -0.01}, {"line": "Hf 4f", "layer": "amorphous HfO₂", "inner_atoms": 21, "of_which_a_hole_counts_in_the_mean": 3, "shift_eV": "the zero", "Hf 4f binding energy on a scale that puts the mean O 1s line of the amorphous HfO₂ at 531 eV, less that of gaseous HfF₄ from the vacuum, eV": {"HSE06": -7.97, "r²SCAN": -7.9, "PBEsol": -8.04}, "standard_deviation_of_their_initial_state_shifts_in_PBEsol_eV": 0.26, "slope_of_the_layer's_initial_state_shifts_along_z_in_PBEsol_eV_per_nm": 0.15, "part of the line that is screening by the other layers, in the continuum model, eV": 0.01}, {"line": "O 1s", "layer": "amorphous HfO₂", "inner_atoms": 39, "of_which_a_hole_counts_in_the_mean": 3, "shift_eV": "the zero", "standard_deviation_of_their_initial_state_shifts_in_PBEsol_eV": 0.27, "slope_of_the_layer's_initial_state_shifts_along_z_in_PBEsol_eV_per_nm": 0.15, "part of the line that is screening by the other layers, in the continuum model, eV": 0.01}], "the_same_atoms_in_the_clean_stack": [{"atom": "O261", "place": "4.4 Å into the amorphous InGaZn₄O₇ from interface 1", "bonds_angstrom": {"Zn33": 2.052, "In22": 2.129, "In20": 2.177, "In16": 2.364}, "iao_charge": -0.97, "O 1s shift, eV": {"HSE06": -0.12, "r²SCAN": -0.14, "PBEsol": -0.17}, "parts_of_PBEsol's_shift_eV": {"initial_state": -0.06, "final_state": -0.11}}, {"atom": "Ga6", "place": "0.5 Å into the amorphous InGaZn₄O₇ from interface 1", "bonds_angstrom": {"O131": 1.835, "O142": 1.849, "O201": 1.855, "O104": 1.891}, "iao_charge": 0.95, "Ga 2p shift, eV": {"HSE06": -0.24, "r²SCAN": -0.2, "PBEsol": -0.18}, "parts_of_PBEsol's_shift_eV": {"initial_state": -0.17, "final_state": -0.01}}, {"atom": "Hf174", "place": "0.3 Å into the amorphous HfO₂ from interface 1", "bonds_angstrom": {"O81": 2.044, "O142": 2.048, "O245": 2.07, "O190": 2.085, "O243": 2.106, "O116": 2.355}, "iao_charge": 1.5, "Hf 4f shift, eV": {"HSE06": 0.05, "r²SCAN": 0.02, "PBEsol": 0.01}, "parts_of_PBEsol's_shift_eV": {"initial_state": 0.02, "final_state": -0.01}}], "with_the_defect": [{"charge": "+6", "net_spin_moment_mu_B": 0, "Fermi levels at which our DFT code's HSE06 has it lowest of the charges that stayed at the defect, in eV over the valence edge of amorphous InGaZn₄O₇ where that layer comes nearest, in a gap of 2.47 eV": [0.0, 0.8], "place": "1.6 Å into the amorphous InGaZn₄O₇ from interface 1", "new_bonds_angstrom": {"Ga6–O236": 2.29, "Ga6–O238": 2.05, "Ga6–O254": 2.09, "In21–O137": 2.18, "In22–O124": 2.25, "Zn28–O117": 2.12, "Zn29–O122": 2.05, "Zn33–O85": 2.17, "Zn33–O111": 2.05, "Zn53–O240": 2.0, "Zn53–N264": 2.21, "O77–Hf182": 2.42, "O80–Hf167": 2.26, "O131–Hf175": 2.43, "O133–Hf144": 2.38, "O136–Hf164": 2.3, "Hf162–O218": 2.15, "Hf168–O184": 2.27, "Hf174–O254": 2.41, "Hf181–O237": 2.21, "O190–N264": 1.23, "O254–N264": 1.25, "O261–H265": 0.99}, "broken_bonds_angstrom": {"In14–O190": 3.09, "In15–O83": 3.01, "In15–O111": 3.15, "In16–O261": 3.35, "In21–O240": 3.59, "In22–O261": 2.74, "Zn28–O230": 2.48, "Zn29–O243": 2.68, "Zn32–O190": 2.88, "Zn33–O116": 3.32, "Zn36–O190": 3.15, "Zn47–O124": 3.19, "O80–Hf159": 3.23, "O117–Hf182": 3.39, "O135–Hf166": 2.97, "Hf146–O224": 2.83, "Hf150–O234": 3.19, "Hf153–O184": 3.6, "Hf154–O254": 3.61, "Hf157–O218": 3.89, "Hf162–O254": 3.47, "Hf164–O218": 3.45, "Hf168–O254": 3.68, "Hf170–O238": 2.87, "Hf181–O251": 3.33}, "atoms_with_a_hole": [{"atom": "N264", "which": "added", "place": "0.9 Å into the amorphous InGaZn₄O₇ from interface 1", "bonds_angstrom": {"O190": 1.229, "O254": 1.251, "Zn53": 2.213}, "bond_angles_degrees": [99, 112, 146], "iao_charge": 0.28}, {"atom": "O261", "which": "bonded to the added H", "place": "3.4 Å into the amorphous InGaZn₄O₇ from interface 1", "bonds_angstrom": {"H265": 0.992, "Zn33": 2.047, "In20": 2.154}, "bond_angles_degrees": [93, 100, 124], "iao_charge": -0.91, "O 1s shift, eV": {"HSE06": 1.64, "r²SCAN": 1.61, "PBEsol": 1.42}, "parts_of_PBEsol's_shift_eV": {"initial_state": 0.92, "final_state": 0.5}, "change_eV": {"HSE06": 1.76, "r²SCAN": 1.75, "PBEsol": 1.59}, "parts_of_PBEsol's_change_eV": {"initial_state": 0.98, "final_state": 0.61}}, {"atom": "Ga6", "which": "3.3 Å from the defect's centre", "place": "0.2 Å into the amorphous InGaZn₄O₇ from interface 1", "bonds_angstrom": {"O201": 1.892, "O131": 1.895, "O104": 1.992, "O238": 2.052, "O254": 2.087, "O236": 2.291}, "iao_charge": 0.97, "Ga 2p shift, eV": {"HSE06": 0.83, "r²SCAN": 0.79, "PBEsol": 0.74}, "parts_of_PBEsol's_shift_eV": {"initial_state": 0.78, "final_state": -0.04}, "change_eV": {"HSE06": 1.07, "r²SCAN": 0.99, "PBEsol": 0.92}, "parts_of_PBEsol's_change_eV": {"initial_state": 0.94, "final_state": -0.02}}, {"atom": "Hf174", "which": "2.5 Å from the defect's centre", "place": "0.6 Å into the amorphous HfO₂ from interface 1", "bonds_angstrom": {"O243": 1.919, "O245": 1.938, "O116": 2.04, "O81": 2.109, "O190": 2.214, "O254": 2.407}, "iao_charge": 1.48, "Hf 4f shift, eV": {"HSE06": 0.96, "r²SCAN": 0.87, "PBEsol": 0.8}, "parts_of_PBEsol's_shift_eV": {"initial_state": 0.77, "final_state": 0.03}, "change_eV": {"HSE06": 0.91, "r²SCAN": 0.85, "PBEsol": 0.8}, "parts_of_PBEsol's_change_eV": {"initial_state": 0.75, "final_state": 0.05}}], "near_atoms_angstrom": {"O190": [-0.61, -1.47, 0.57], "O116": [-0.85, 1.36, 0.82], "N264": [0.59, -1.62, 0.78], "H265": [-0.59, 1.62, -0.78], "Zn33": [-0.17, -0.34, -1.94], "O254": [1.01, -0.85, 1.67], "O261": [1.66, -1.77], "Hf174": [-1.21, -0.1, 2.2], "Zn46": [2.37, 1.22], "O111": [0.73, -2.17, -1.72], "Ga6": [2.99, -0.23, 1.44], "O104": [3.26, -1.21, -0.28], "Zn29": [-2.54, 2.49, 0.85], "Zn53": [0.86, -3.57, -0.24], "O81": [-1.15, -2.02, 3.06], "In20": [-2.5, 2.54, -2.14], "O92": [-1.08, -4.04, -0.06], "O217": [1.38, -4.06, 1.72], "O122": [-2.24, 4.02, -0.48]}, "PBEsol's initial-state changes of the near atoms' lines, with no hole, eV": {"O190 1s": 3.83, "O116 1s": 0.57, "Zn33 2p": 0.56, "O254 1s": 4.06, "O261 1s": 0.98, "Hf174 4f": 0.75, "Zn46 2p": 0.62, "O111 1s": 0.46, "Ga6 2p": 0.94, "O104 1s": 0.68, "Zn29 2p": 0.51, "Zn53 2p": 0.6, "O81 1s": 1.27, "In20 3d": 0.82, "O92 1s": 1.18, "O217 1s": 0.44, "O122 1s": 0.81}}, {"charge": "0", "net_spin_moment_mu_B": 0, "Fermi levels at which our DFT code's HSE06 has it lowest of the charges that stayed at the defect, in eV over the valence edge of amorphous InGaZn₄O₇ where that layer comes nearest, in a gap of 2.47 eV": [1.64, 2.47], "place": "1.2 Å into the amorphous InGaZn₄O₇ from interface 1", "new_bonds_angstrom": {"Ga6–N264": 1.91, "Zn53–N264": 2.01, "Hf174–N264": 2.16, "N264–H265": 1.02}, "atoms_with_a_hole": [{"atom": "N264", "which": "added", "place": "0.7 Å into the amorphous InGaZn₄O₇ from interface 1", "bonds_angstrom": {"H265": 1.02, "Ga6": 1.906, "Zn53": 2.015, "Hf174": 2.159}, "iao_charge": -1.06, "N 1s binding energy from the valence edge of amorphous InGaZn₄O₇, eV": {"HSE06": 394.8, "r²SCAN": 395.55, "PBEsol": 395.86}}, {"atom": "O261", "which": "4.7 Å from the defect's centre", "place": "4.4 Å into the amorphous InGaZn₄O₇ from interface 1", "bonds_angstrom": {"Zn33": 1.987, "In22": 2.129, "In20": 2.197, "In16": 2.395}, "iao_charge": -0.98, "O 1s shift, eV": {"HSE06": -0.06, "r²SCAN": -0.07, "PBEsol": -0.1}, "parts_of_PBEsol's_shift_eV": {"initial_state": -0.01, "final_state": -0.09}, "change_eV": {"HSE06": 0.06, "r²SCAN": 0.07, "PBEsol": 0.07}, "parts_of_PBEsol's_change_eV": {"initial_state": 0.05, "final_state": 0.02}}, {"atom": "Ga6", "which": "bonded to the added N", "place": "0.5 Å into the amorphous InGaZn₄O₇ from interface 1", "bonds_angstrom": {"O131": 1.835, "O201": 1.874, "N264": 1.906, "O104": 1.915}, "iao_charge": 0.9, "Ga 2p shift, eV": {"HSE06": -0.38, "r²SCAN": -0.34, "PBEsol": -0.3}, "parts_of_PBEsol's_shift_eV": {"initial_state": -0.16, "final_state": -0.14}, "change_eV": {"HSE06": -0.15, "r²SCAN": -0.14, "PBEsol": -0.13}, "parts_of_PBEsol's_change_eV": {"initial_state": 0.01, "final_state": -0.14}}, {"atom": "Hf174", "which": "bonded to the added N", "place": "0.3 Å into the amorphous HfO₂ from interface 1", "bonds_angstrom": {"O81": 2.021, "O245": 2.059, "O243": 2.09, "O190": 2.103, "N264": 2.159, "O116": 2.425}, "iao_charge": 1.48, "Hf 4f shift, eV": {"HSE06": -0.04, "r²SCAN": -0.07, "PBEsol": -0.07}, "parts_of_PBEsol's_shift_eV": {"initial_state": -0.01, "final_state": -0.06}, "change_eV": {"HSE06": -0.09, "r²SCAN": -0.09, "PBEsol": -0.08}, "parts_of_PBEsol's_change_eV": {"initial_state": -0.02, "final_state": -0.06}}], "near_atoms_angstrom": {"H265": [-0.08, 0.2, -0.46], "N264": [0.08, -0.2, 0.46], "Ga6": [1.86, 0.67], "Zn53": [-0.04, -2.08, -0.26], "Hf174": [-1.71, 0.41, 1.49], "O116": [-1.32, 2.22, -0.08], "Zn33": [-0.95, 1.67, -1.93], "O104": [2.66, -0.19], "O111": [0.47, -1.84, -2.14], "O201": [1.76, 2.3, 0.35], "O190": [-2.8, -0.88, 0.24], "O97": [-2.37, 0.31, -2.18], "O95": [0.9, 1.35, -2.81], "Zn62": [1.79, -0.43, -2.77], "O81": [-1.69, -1.14, 2.79], "Zn31": [1.98, 2.48, -1.57], "O217": [0.76, -3.29, 1.06], "O131": [2.92, -0.26, 1.98], "O254": [1.08, -1.33, 3.27], "O261": [-1.12, 3.15, -3.24]}, "PBEsol's initial-state changes of the near atoms' lines, with no hole, eV": {"Ga6 2p": 0.01, "Zn53 2p": 0.01, "Hf174 4f": -0.02, "O116 1s": 0.02, "Zn33 2p": 0.14, "O104 1s": -0.07, "O111 1s": -0.04, "O201 1s": -0.07, "O190 1s": -0.01, "O97 1s": 0.02, "O95 1s": 0.03, "Zn62 2p": 0.04, "O81 1s": 0.1, "Zn31 2p": 0.0, "O217 1s": 0.0, "O131 1s": 0.01, "O254 1s": 0.05}}], "agreement_of_the_functionals_on_the_changes": {"margin": 0.1, "all methods": {"on_each_atom's_sign": {"agree": 4, "disagree": 0, "too_close_to_tell": 2}, "on_each_pair's_order": {"agree": 14, "disagree": 0, "too_close_to_tell": 1}}, "r²SCAN against HSE06": {"on_each_atom's_sign": {"agree": 4, "disagree": 0, "too_close_to_tell": 2}, "on_each_pair's_order": {"agree": 14, "disagree": 0, "too_close_to_tell": 1}, "mean_difference": -0.0217, "mean_absolute_difference_as_percent_of_the_mean_size": 4.2, "mean_absolute_difference_in_changes_between_atoms_as_percent_of_their_mean_size": 4.8}, "PBEsol against HSE06": {"on_each_atom's_sign": {"agree": 4, "disagree": 0, "too_close_to_tell": 2}, "on_each_pair's_order": {"agree": 14, "disagree": 0, "too_close_to_tell": 1}, "mean_difference": -0.065, "mean_absolute_difference_as_percent_of_the_mean_size": 11.6, "mean_absolute_difference_in_changes_between_atoms_as_percent_of_their_mean_size": 11.2}}, "median minutes for one hole on 32 CPUs, with each functional starting from the last one's orbitals": {"PBEsol": 8.4, "r²SCAN": 7.3, "HSE06": 75.5}, "run_times": ["single points of the ground state in VASP, in PBEsol, then r²SCAN, then HSE06, 3 runs (263 to 264 atoms): 6,777 to 8,896 s each on 32 vCPUs (AMD EPYC).", "single points with a core hole in VASP, in PBEsol, then r²SCAN, then HSE06, 22 runs (263 to 264 atoms): 3,992 to 7,857 s each on 32 vCPUs (AMD EPYC, Intel Xeon).", "single points with a core hole in VASP, in PBEsol, then r²SCAN (264 atoms): 1,363 s on 32 vCPUs (AMD EPYC)."]}